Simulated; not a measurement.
{"formula": "PdH6C4O4", "space_group": "P2_1/m", "property": "phonon spectrum", "method": {"name": "harmonic phonons by finite displacements in r²SCAN+rVV10", "program": "Our DFT code for the forces and phonopy 4.13 for the interpolation, with our own scripts for the force constants and sums", "known_error": "In our tests of r²SCAN, 11 of 136 crystals with a measured structure had an imaginary mode, and in 7 crystals whose lowest mode was at 20i to 73i cm⁻¹, VASP's lay within 9 cm⁻¹ of it."}, "notes": ["The force constants are from frozen waves at 8 distinct wavevectors, on a superlattice that is at least 11 Å across.", "The LO–TO splitting is from Born charges and ε∞ found by perturbation theory in our DFT code with r²SCAN.", "The zone's boundary is listed only where a wave doubles the cell.", "The dispersion's lines are in the reciprocal axes of the conventional cell, and run from Γ up to the wave that doubles the primitive cell. A point with * is interpolated, which is least sure for the lowest branches, and can make a real mode imaginary. At ζ = 0 the longitudinal modes have their shift for that direction.", "A negative frequency is an imaginary one.", "Wavevectors q are in the reciprocal axes of the conventional cell."], "caution": "Some of these results are doubtful; see the notes after them.", "values": {"has_imaginary_modes": true, "most_imaginary_frequency_cm-1": -114, "most_imaginary_at": "q = (1/2, 0, 1/2)", "highest_frequency_cm-1": 3181, "optical_frequencies_at_gamma_cm-1": [-109, -103, -44, -7, 59, 60, 85, 99, 100, 103, 115, 117, 129, 140, 156, 202, 204, 207, 218, 236, 237, 251, 254, 273, 274, 291, 292, 312, 335, 394, 395, 567, 590, 604, 606, 613, 613, 622, 626, 686, 695, 716, 720, 952, 959, 964, 964, 1019, 1019, 1037, 1038, 1046, 1048, 1057, 1058, 1358, 1365, 1372, 1375, 1406, 1412, 1413, 1416, 1418, 1422, 1438, 1454, 1462, 1468, 1469, 1475, 1507, 1514, 1541, 1610, 3026, 3028, 3048, 3050, 3119, 3120, 3138, 3138, 3166, 3167, 3181, 3181], "frequencies_at_zone_boundary_cm-1": {"q = (1/2, 0, 1/2)": [-114, -97, -48, 38, 40, 44, 45, 49, 55, 56, 85, 97, 102, 109, 116, 124, 165, 168, 202, 202, 214, 227, 234, 242, 243, 253, 256, 274, 289, 291, 304, 338, 398, 402, 569, 588, 607, 611, 614, 615, 618, 623, 683, 700, 717, 721, 952, 957, 962, 967, 1017, 1021, 1035, 1040, 1046, 1048, 1056, 1058, 1359, 1365, 1372, 1380, 1411, 1412, 1416, 1417, 1417, 1421, 1433, 1454, 1464, 1465, 1468, 1484, 1518, 1521, 1526, 1614, 3027, 3027, 3049, 3049, 3119, 3120, 3138, 3139, 3166, 3167, 3181, 3181], "q = (0, 0, 1/2)": [-113, -98, -59, 27, 30, 43, 44, 56, 60, 63, 77, 99, 105, 112, 116, 121, 162, 168, 200, 202, 204, 220, 238, 242, 251, 258, 263, 274, 289, 290, 307, 338, 394, 402, 568, 589, 605, 610, 614, 616, 618, 623, 685, 697, 717, 721, 951, 959, 964, 965, 1019, 1019, 1035, 1040, 1047, 1048, 1057, 1057, 1359, 1361, 1376, 1377, 1405, 1413, 1415, 1418, 1420, 1422, 1439, 1451, 1464, 1464, 1472, 1479, 1506, 1526, 1534, 1611, 3026, 3028, 3049, 3050, 3120, 3120, 3138, 3138, 3166, 3167, 3181, 3181], "q = (1/2, 0, 0)": [-109, -103, -33, -31, 26, 36, 52, 54, 56, 76, 85, 96, 100, 120, 123, 127, 143, 154, 202, 208, 217, 225, 233, 241, 245, 247, 265, 272, 292, 292, 309, 336, 394, 404, 568, 589, 605, 607, 612, 613, 622, 627, 685, 698, 716, 721, 953, 957, 962, 966, 1017, 1021, 1037, 1038, 1045, 1048, 1057, 1058, 1360, 1363, 1371, 1379, 1407, 1412, 1413, 1422, 1423, 1424, 1437, 1450, 1462, 1467, 1473, 1475, 1510, 1522, 1530, 1614, 3027, 3027, 3048, 3050, 3119, 3120, 3138, 3139, 3166, 3167, 3181, 3181], "q = (1/2, 1/2, 1/2)": [-104, -104, -20, -20, 47, 47, 55, 55, 69, 69, 98, 98, 104, 104, 135, 135, 154, 154, 210, 210, 222, 222, 234, 234, 254, 254, 257, 257, 278, 278, 360, 360, 368, 368, 589, 589, 599, 599, 614, 614, 621, 621, 704, 704, 708, 708, 957, 957, 961, 961, 1020, 1020, 1038, 1038, 1047, 1047, 1056, 1056, 1359, 1359, 1373, 1373, 1405, 1405, 1412, 1412, 1432, 1432, 1443, 1443, 1463, 1463, 1466, 1466, 1529, 1529, 1592, 1592, 3027, 3027, 3049, 3049, 3120, 3120, 3138, 3138, 3166, 3166, 3181, 3181], "q = (0, 1/2, 0)": [-104, -104, -36, -36, 47, 47, 63, 63, 84, 84, 94, 94, 102, 102, 128, 128, 148, 148, 206, 206, 220, 220, 236, 236, 253, 253, 269, 269, 277, 277, 358, 358, 366, 366, 589, 589, 598, 598, 609, 609, 625, 625, 704, 704, 708, 708, 958, 958, 961, 961, 1020, 1020, 1038, 1038, 1046, 1046, 1056, 1056, 1360, 1360, 1373, 1373, 1408, 1408, 1412, 1412, 1428, 1428, 1446, 1446, 1462, 1462, 1467, 1467, 1532, 1532, 1608, 1608, 3027, 3027, 3049, 3049, 3120, 3120, 3138, 3138, 3166, 3166, 3181, 3181], "q = (0, 1/2, 1/2)": [-104, -104, -28, -28, 44, 44, 59, 59, 71, 71, 92, 92, 117, 117, 132, 132, 146, 146, 206, 206, 222, 222, 241, 241, 253, 253, 259, 259, 279, 279, 358, 358, 367, 367, 590, 590, 597, 597, 614, 614, 621, 621, 704, 704, 708, 708, 958, 958, 961, 961, 1020, 1020, 1038, 1038, 1046, 1046, 1056, 1056, 1359, 1359, 1373, 1373, 1406, 1406, 1414, 1414, 1432, 1432, 1442, 1442, 1462, 1462, 1467, 1467, 1528, 1528, 1600, 1600, 3027, 3027, 3049, 3049, 3120, 3120, 3138, 3138, 3166, 3166, 3181, 3181], "q = (1/2, 1/2, 0)": [-103, -103, -38, -38, 43, 43, 67, 67, 88, 88, 98, 98, 107, 107, 118, 118, 149, 149, 210, 210, 222, 222, 229, 229, 256, 256, 266, 266, 276, 276, 360, 360, 367, 367, 588, 588, 600, 600, 610, 610, 625, 625, 704, 704, 708, 708, 958, 958, 961, 961, 1020, 1020, 1038, 1038, 1046, 1046, 1056, 1056, 1360, 1360, 1373, 1373, 1406, 1406, 1412, 1412, 1428, 1428, 1445, 1445, 1463, 1463, 1466, 1466, 1533, 1533, 1595, 1595, 3027, 3027, 3049, 3049, 3120, 3120, 3138, 3138, 3166, 3166, 3181, 3181]}, "dispersion_cm-1": {"(ζ, 0, 0)": {"ζ = 0": [-109, -103, -44, -7, 0, 0, 0, 59, 60, 85, 99, 100, 103, 116, 117, 129, 140, 156, 202, 204, 207, 218, 235, 237, 251, 254, 273, 275, 291, 292, 312, 335, 395, 400, 567, 590, 604, 606, 613, 613, 622, 627, 686, 695, 720, 721, 952, 959, 964, 964, 1019, 1019, 1037, 1038, 1046, 1048, 1057, 1058, 1358, 1365, 1372, 1375, 1406, 1412, 1415, 1418, 1422, 1427, 1438, 1454, 1462, 1469, 1471, 1475, 1507, 1514, 1541, 1610, 3026, 3028, 3048, 3050, 3119, 3120, 3138, 3139, 3166, 3167, 3181, 3181], "ζ = 1/4*": [-109, -103, -42, -15, 17, 27, 37, 57, 60, 77, 92, 98, 103, 118, 120, 125, 142, 157, 202, 206, 212, 221, 236, 238, 248, 250, 269, 273, 292, 292, 310, 336, 395, 402, 568, 589, 605, 607, 613, 613, 622, 627, 686, 696, 719, 720, 952, 958, 963, 965, 1015, 1023, 1037, 1038, 1046, 1048, 1057, 1058, 1359, 1364, 1371, 1378, 1406, 1413, 1413, 1420, 1422, 1426, 1437, 1452, 1462, 1468, 1472, 1475, 1510, 1515, 1537, 1612, 3026, 3028, 3048, 3050, 3119, 3120, 3138, 3139, 3166, 3167, 3181, 3181], "ζ = 1/2": [-109, -103, -33, -31, 26, 36, 52, 54, 56, 76, 85, 96, 100, 120, 123, 127, 143, 154, 202, 208, 217, 225, 233, 241, 245, 247, 265, 272, 292, 292, 309, 336, 394, 404, 568, 589, 605, 607, 612, 613, 622, 627, 685, 698, 716, 721, 953, 957, 962, 966, 1017, 1021, 1037, 1038, 1045, 1048, 1057, 1058, 1360, 1363, 1371, 1379, 1407, 1412, 1413, 1422, 1423, 1424, 1437, 1450, 1462, 1467, 1473, 1475, 1510, 1522, 1530, 1614, 3027, 3027, 3048, 3050, 3119, 3120, 3138, 3139, 3166, 3167, 3181, 3181]}, "(0, ζ, 0)": {"ζ = 0": [-109, -103, -44, 0, 0, 0, 4, 60, 60, 88, 99, 100, 103, 115, 117, 129, 140, 156, 202, 204, 211, 218, 235, 237, 251, 254, 274, 276, 292, 293, 312, 335, 394, 395, 567, 590, 604, 606, 613, 613, 622, 626, 686, 695, 716, 720, 952, 959, 964, 964, 1019, 1020, 1037, 1038, 1046, 1048, 1057, 1057, 1358, 1365, 1372, 1375, 1406, 1412, 1413, 1416, 1418, 1427, 1438, 1454, 1462, 1468, 1469, 1475, 1510, 1541, 1600, 1610, 3026, 3028, 3048, 3050, 3119, 3120, 3138, 3139, 3166, 3167, 3181, 3181], "ζ = 1/4*": [-107, -103, -44, -19, 28, 38, 49, 62, 69, 79, 91, 97, 112, 114, 122, 129, 134, 158, 200, 211, 211, 225, 230, 236, 249, 261, 269, 272, 277, 290, 329, 345, 383, 387, 574, 592, 603, 604, 607, 612, 623, 626, 692, 699, 713, 716, 954, 960, 962, 963, 1020, 1020, 1038, 1038, 1046, 1047, 1057, 1057, 1358, 1363, 1372, 1374, 1406, 1411, 1413, 1414, 1419, 1434, 1436, 1453, 1461, 1467, 1468, 1471, 1518, 1540, 1603, 1611, 3026, 3027, 3048, 3050, 3120, 3120, 3138, 3138, 3166, 3167, 3181, 3181], "ζ = 1/2": [-104, -104, -36, -36, 47, 47, 63, 63, 84, 84, 94, 94, 102, 102, 128, 128, 148, 148, 206, 206, 220, 220, 236, 236, 253, 253, 269, 269, 277, 277, 358, 358, 366, 366, 589, 589, 598, 598, 609, 609, 625, 625, 704, 704, 708, 708, 958, 958, 961, 961, 1020, 1020, 1038, 1038, 1046, 1046, 1056, 1056, 1360, 1360, 1373, 1373, 1408, 1408, 1412, 1412, 1428, 1428, 1446, 1446, 1462, 1462, 1467, 1467, 1532, 1532, 1608, 1608, 3027, 3027, 3049, 3049, 3120, 3120, 3138, 3138, 3166, 3166, 3181, 3181]}, "(0, 0, ζ)": {"ζ = 0": [-109, -103, -44, -7, 0, 0, 0, 59, 60, 85, 100, 103, 103, 116, 117, 129, 140, 156, 202, 204, 207, 218, 235, 237, 251, 254, 273, 274, 291, 292, 312, 335, 394, 401, 567, 590, 604, 606, 613, 613, 622, 627, 686, 695, 716, 723, 952, 959, 964, 964, 1019, 1019, 1037, 1038, 1047, 1048, 1057, 1058, 1358, 1365, 1373, 1375, 1406, 1412, 1414, 1418, 1422, 1424, 1438, 1454, 1462, 1469, 1469, 1480, 1507, 1514, 1541, 1610, 3026, 3028, 3048, 3050, 3119, 3120, 3138, 3139, 3166, 3167, 3181, 3181], "ζ = 1/4*": [-111, -100, -53, 15, 18, 30, 35, 54, 62, 79, 80, 102, 107, 112, 121, 122, 152, 163, 202, 202, 205, 220, 237, 238, 253, 255, 269, 274, 290, 291, 309, 337, 394, 401, 568, 589, 606, 606, 613, 614, 622, 624, 685, 696, 717, 722, 951, 959, 964, 965, 1019, 1019, 1034, 1041, 1047, 1048, 1057, 1057, 1358, 1363, 1375, 1376, 1405, 1413, 1415, 1418, 1421, 1423, 1438, 1452, 1463, 1466, 1471, 1479, 1506, 1519, 1539, 1611, 3026, 3028, 3048, 3050, 3119, 3120, 3138, 3138, 3166, 3167, 3181, 3181], "ζ = 1/2": [-113, -98, -59, 27, 30, 43, 44, 56, 60, 63, 77, 99, 105, 112, 116, 121, 162, 168, 200, 202, 204, 220, 238, 242, 251, 258, 263, 274, 289, 290, 307, 338, 394, 402, 568, 589, 605, 610, 614, 616, 618, 623, 685, 697, 717, 721, 951, 959, 964, 965, 1019, 1019, 1035, 1040, 1047, 1048, 1057, 1057, 1359, 1361, 1376, 1377, 1405, 1413, 1415, 1418, 1420, 1422, 1439, 1451, 1464, 1464, 1472, 1479, 1506, 1526, 1534, 1611, 3026, 3028, 3049, 3050, 3120, 3120, 3138, 3138, 3166, 3167, 3181, 3181]}}, "density_of_states": {"bin_width_cm-1": 200, "percent_of_modes": [16, 17, 3, 11, 4, 9, 4, 17, 1, 0, 0, 0, 0, 0, 0, 13], "percent_imaginary": 3.9}, "mean_frequency_cm-1": null, "zero_point_energy_meV_per_atom": null, "vibrational_entropy_J_per_K_mol_atoms": null, "isochoric_heat_capacity_J_per_K_mol_atoms": null}, "structure": {"cell": {"a": 7.353, "b": 5.775, "c": 7.705, "beta": 97.21}, "sites": [["Pd", "2a", 0, 0, 0], ["H", "2e", 0.3534, 0.25, 0.5805], ["H", "2e", 0.543, 0.25, 0.3552], ["H", "4f", 0.1707, 0.0954, 0.46], ["H", "4f", 0.3989, 0.5965, 0.8287], ["C", "2e", 0.1132, 0.25, 0.7005], ["C", "2e", 0.2057, 0.25, 0.5377], ["C", "2e", 0.3344, 0.25, 0.1377], ["C", "2e", 0.5327, 0.25, 0.2124], ["O", "4f", 0.0814, 0.0539, 0.7634], ["O", "4f", 0.2595, 0.0538, 0.1099]], "relaxed_in": "r²SCAN+rVV10", "starting_structure": "a measured one from the Crystallography Open Database"}, "ground_state": {"method": "r²SCAN+rVV10", "program": "our DFT code", "energy_above_hull_meV_per_atom": 184, "magnetic_order": "none"}, "notes_on_the_results": {"notes": ["There are imaginary modes at 8 of the 8 wavevectors that were calculated. The lowest calculated mode is 114i cm⁻¹ at q = (1/2, 0, 1/2). It has 98% of its kinetic energy on H. H moves furthest. So the crystal would distort at 0 K, unless zero-point motion prevents it. Heat can make such a structure stable, which harmonic phonons can't show.", "The optical frequencies at Γ are without the shift of the longitudinal modes, which takes none above the highest.", "The sums over the modes don't count as values, since they need every mode to be real. With every imaginary mode, which is 3.9% of all, taken as a real one of the same size, the sums over the zone give a mean frequency of 1023 cm⁻¹, a zero-point energy of 190.3 meV per atom, and at 298 K an entropy of 14.5 and a heat capacity of 11.2 J/(K·mol of atoms). The lowest gap in the spectrum runs from 171 to 198 cm⁻¹.", "The remaining notes are on the crystal's structure and ground state.", "Its volume ends 6% smaller than in the measured structure from which it began. The calculation leaves out thermal and zero-point expansion.", "In our tests on compounds of Rh, Ir, Pd, Pt or Au with oxygen or a halogen, so narrow a gap in r²SCAN+rVV10 was typically 45 to 65% narrower than HSE06's, which may itself be too wide."]}, "run_times": {"this_property": ["Our DFT code, r²SCAN+rVV10 single point, 230 runs: from 16 s (30 atoms, 192 k-points) to 77 s (60 atoms, 96 k-points) on 16 vCPUs, summing to 3.3 h.", "Our DFT code, r²SCAN DFPT permittivity and Born charges with their ground state (30 atoms, 72 k-points, further k-points of its own for the field's response): 85 s on 16 vCPUs (AMD EPYC).", "phonopy, phonon spectrum and thermal properties from given force constants (30 atoms): 13 s on 4 vCPUs (Intel Xeon).", "phonopy, phonon density of states from given force constants (30 atoms): 4 s on 4 vCPUs (Intel Xeon).", "phonopy, phonon dispersion from given force constants (30 atoms): 2 s on 4 vCPUs (Intel Xeon).", "Together these used 53 vCPU-hours."]}}